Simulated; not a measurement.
{"formula": "C10H12Se4", "space_group": "P2_1/c", "property": "refractive index and optical absorption", "method": {"name": "r²SCAN+rVV10 by independent particles, moved to HSE06's gap, without excitons, local fields, phonons or spin–orbit coupling", "program": "dft", "known_error": "In our tests on three crystals of molecules or rare-gas atoms the refractive index was 6 to 9% too high, partly because their relaxed cells are denser than the measured ones."}, "notes": ["Local fields, which are strong in a molecule or a molecular ion, would lower the index most along its bonds, and can halve the birefringence.", "The onsets rest on HSE06's gap, which is too narrow in such crystals, and leave out excitons, which lower a real edge and so take back much of that error, or reverse it. In our two tests, that gap lay 0.3 and 0.4 eV above the measured edge of absorption.", "Coordinates of k are in the reciprocal axes of the conventional cell.", "The remaining notes are on the crystal's structure and ground state.", "In a crystal of molecules, the gap in r²SCAN+rVV10 was typically 35 to 45% narrower than by G₀W₀ in our tests."], "structure": {"cell": {"a": 4.466, "b": 13.394, "c": 10.242, "beta": 94.68}, "sites": [["C", "4e", 0.0108, 0.0415, 0.2609], ["C", "4e", 0.0368, 0.1792, 0.423], ["C", "4e", 0.2188, 0.1032, 0.3535], ["C", "4e", 0.4012, 0.6286, 0.7729], ["C", "4e", 0.464, 0.1844, 0.6481], ["H", "4e", 0.1174, 0.6455, 0.0124], ["H", "4e", 0.0887, 0.7286, 0.1464], ["H", "4e", 0.1405, 0.4936, 0.1888], ["H", "4e", 0.1208, 0.5884, 0.3097], ["H", "4e", 0.3427, 0.0545, 0.4249], ["H", "4e", 0.384, 0.1418, 0.2988], ["Se", "4e", 0.2338, 0.546, 0.6473], ["Se", "4e", 0.291, 0.2268, 0.0313]], "relaxed_in": "r²SCAN+rVV10", "starting_structure": "a measured one from the Crystallography Open Database"}, "values": {"refractive_index_at_long_wavelengths": 1.94, "electronic_permittivity": 3.78, "refractive_index_at_589_nm": 2.01, "refractive_index_at_589_nm_by_polarisation": {"at 32° from a": 1.77, "along b": 2.05, "at 37° from c": 2.18}, "birefringence_at_long_wavelengths": 0.36, "birefringence_at_589_nm": 0.417, "abbe_number": 20, "onset_of_direct_absorption_at_1_per_μm_eV": 3.96, "onset_above_band_gap_eV": 0.04, "onset_of_direct_absorption_at_10_per_μm_eV": 4.6, "direct_absorption_at_589_nm_per_μm": 0, "efficiency_of_an_ideal_solar_cell_0.5_μm_thick_by_direct_absorption_percent": 0.0}, "ground_state": {"method": "r²SCAN+rVV10", "program": "dft", "energy_above_hull_meV_per_atom": 331, "magnetic_order": "none"}, "notes_on_the_results": {"notes": ["Every transition is moved up by 0.80 eV, which makes the least direct gap 3.92 eV, as in HSE06. That is also its band gap.", "The transition across r²SCAN+rVV10's least direct gap, at a point near k = (0.23, 0, −0.01), is weak: its Kane energy 2|p|²/m is 0.18 eV, as a mean over polarisations. The first transition at that point whose mean Kane energy is 1 eV or more lies 0.74 eV higher.", "Some polarisation reaches 1 per μm at 3.93 eV, and at 4.09 eV all of them do, a spread of 0.17 eV. The first polarisation lies perpendicular to the ab plane and the last along a, 86° apart.", "Up to 11 eV, the mean ε₂, smoothed by 0.1 eV, has peaks of 6.0 at 5.3 eV, 4.1 at 6.8 eV and 2.8 at 7.8 eV."]}, "run_times": {"this_property": ["HSE06 single point with band energies (52 atoms, 12 k-points, bands at 9 k-points): 58 s on 32 vCPUs (Intel Xeon).", "r²SCAN+rVV10 single point with independent-particle optics (52 atoms, 40 k-points, 20-point k-mesh for the optics, 255 bands, k·p interpolation between the k-points): 56 s on 16 vCPUs (Intel Xeon).", "r²SCAN+rVV10 single point with independent-particle optics (52 atoms, 40 k-points, 1 k-point for the optics, 77 empty bands): 20 s on 16 vCPUs (AMD EPYC).", "Together these used 51 vCPU-minutes."]}}